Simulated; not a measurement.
{"formula": "Sr5Ag2Au", "space_group": "I4/mcm", "property": "Mössbauer parameters", "of": {"nucleus": "197Au"}, "method": {"name": "r²SCAN", "program": "dft", "known_error": "Those of linear gold(I) were 11 to 38% too small, and those of square-planar gold(III) up to 1.9 mm/s off, most of all where the measured one is near zero."}, "notes": ["Spin–orbit coupling is left out, which can move the gradients at and beside Au. In our tests it moved some heavy elements' by next to nothing, and Bi's in Bi₂Se₃ by over half.", "The line was fitted to shifts from −1.47 to +2.45 mm/s, so one outside that range may be further off."], "values": {"sites": {"Au": {"isomer_shift_mm_per_s": null, "quadrupole_splitting_mm_per_s": -1.52, "Vzz_1e21_V_per_m2": -14.3, "asymmetry": 0, "Vzz_axis": "along c"}}}, "structure": {"cell": {"a": 8.283, "c": 16.171}, "sites": [["Sr", "4c", 0, 0, 0], ["Sr", "16l", 0.1735, 0.6735, 0.1463], ["Ag", "8h", 0.3812, 0.8812, 0], ["Au", "4a", 0, 0, 0.25]], "relaxed_in": "r²SCAN", "starting_structure": "a calculated one from the Alexandria database"}, "ground_state": {"method": "r²SCAN", "program": "dft", "energy_above_hull_meV_per_atom": 27, "magnetic_order": "none"}, "notes_on_the_results": {"notes": ["The parameters are for atoms at rest. Velocities are for the γ ray of 77.3 keV. The splitting has the sign of eQVzz, for the ground level's tabulated quadrupole moment Q of +547 mb (Stone, IAEA, INDC(NDS)-0833, 2021).", "At Au the isomer shift comes out as +5.48 mm/s.", "By Löwdin's projections in the DFT code, Au's d orbitals hold 9.71 electrons, and dxy + dx²−y² − (dxz + dyz)/2 − dz² is 0.00, with z along the axis of Vzz. These counts move charge from anions to cations, so they compare only between sites with like neighbours, and to about 0.03 electron. A positive imbalance makes Vzz more positive, but uneven p orbitals, which aren't counted, often outweigh it.", "The isomer shift is against a source in Pt, from the density at the nucleus by a straight line that is fitted to the measured shifts of 12 sites. It misses those by nearly a fifth of their range, so the shift isn't given as a value."]}, "run_times": {"this_property": ["r²SCAN single point with electric field gradients (16 atoms, 392 k-points): 76 s on 4 vCPUs (Intel Xeon).", "r²SCAN single point with electric field gradients on a coarser k-mesh as a check (16 atoms, 200 k-points): 64 s on 4 vCPUs (Intel Xeon).", "r²SCAN single point (16 atoms, 200 k-points): 18 s on 16 vCPUs (AMD EPYC).", "Together these used 14 vCPU-minutes."]}}